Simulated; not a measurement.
{"formula": "MgS", "space_group": "Fm-3m", "property": "point defect", "of": {"defect": "S vacancy"}, "method": {"name": "HSE06 supercell at one k-point, with the atoms held where r²SCAN left them after a search in PBEsol, and corrected for its size", "program": "VASP 6.6.1, with our DFT code for the band gap and the permittivities, and pydefect 0.10.1 for the correction", "known_error": "Seven anion vacancies' levels were 0.5 eV from measured ones on average."}, "notes": ["Charges from +2 to 0 were calculated, in a supercell of 54 atoms whose images lie 11.0 Å apart. There, at one mean-value k-point, away from Γ, VASP relaxed seven defect structures with PBEsol, and then, with r²SCAN, the best at each charge that the defect held. A relaxation stops, often at its first step in the second functional, once it is predicted to gain under 4 meV more in the first or 8 meV in the second, and that gain is counted. One that runs out of steps may have up to 50 meV left. The size correction (after Kumagai and Oba) uses a static permittivity of 14.5.", "The remaining notes are on the crystal's structure and ground state.", "The gap in r²SCAN is typically 20 to 30% too narrow, by our tests."], "caution": "Some of these results are doubtful; see the notes after them.", "values": {"host_band_gap_eV": 3.81, "stable_charges": [2, 1, 0], "further_charges_may_be_stable": true, "transition_levels": [{"charges": "+2/+1", "above_valence_band_eV": 2.07, "below_conduction_band_eV": 1.74}, {"charges": "+1/0", "above_valence_band_eV": 2.51, "below_conduction_band_eV": 1.3}]}, "structure": {"cell": {"a": 5.204}, "sites": [["Mg", "4a", 0, 0, 0], ["S", "4b", 0.5, 0.5, 0.5]], "relaxed_in": "r²SCAN", "starting_structure": "a measured one from the Crystallography Open Database"}, "ground_state": {"method": "r²SCAN", "program": "our DFT code", "energy_above_hull_meV_per_atom": 0, "magnetic_order": "none"}, "notes_on_the_results": {"notes": ["VASP then ran HSE06 on three of the defect's structures and on the perfect cell, with the atoms held. Those are the states that were stable in r²SCAN or might become so, and the hybrid hasn't tested any other charge. The valence-band top is the perfect cell's highest level, moved by r²SCAN's step from its k-point to the true top, and the gap of 3.8 eV is HSE06's by our DFT code.", "As the Fermi level rises through the gap, the defect's charge goes from +2 to +1, then 0. (+2/+1) lies 2.07 eV above the valence-band top and 1.74 eV below the conduction-band bottom. (+1/0) lies 2.51 eV above the valence-band top and 1.30 eV below the conduction-band bottom. No negative state was found to be stable in the gap.", "Counting from the valence-band top, the study from r²SCAN's energies, in the same gap, has (+2/+1) at 2.09 eV; (+1/0) at 2.63 eV.", "At a charge of +2, its 6 nearest Mg (at first 2.60 Å away) move about 0.25 Å outwards. At a charge of +1, with one unpaired electron, its 6 nearest Mg (at first 2.60 Å away) move about 0.1 Å outwards. At a charge of 0, its 6 nearest Mg (at first 2.60 Å away) move about 0.05 Å inwards.", "No run was made at a negative charge, since the search stops where PBEsol shows no level of the defect's own for more electrons, so such a state isn't ruled out.", "HSE06 often makes so wide a gap too narrow, by a few tenths of an eV or, in the widest, by over 2 eV, so levels may lie further from one edge or both than is given, and one just inside the true gap may be missed.", "The remaining notes are on the crystal's structure and ground state.", "Learned potentials relaxed some other structures of this formula and put them higher, and DFT didn't calculate them, so one may still be lower."]}, "run_times": {"this_property": ["Our DFT code, r²SCAN single point (2 atoms, 6×6×6 k-mesh): 3 s on 4 vCPUs (Intel Xeon).", "Our DFT code, HSE06 single point with band energies (2 atoms, 5×5×5 k-mesh, bands at 3 k-points): 2 s on 16 vCPUs (AMD EPYC 9R45).", "Our DFT code, r²SCAN single point with band energies (2 atoms, 8×8×8 k-mesh, bands at 4 k-points): 6 s on 4 vCPUs (Intel Xeon).", "Our DFT code, r²SCAN DFPT Γ-point phonons, permittivity and Born charges with their ground state (2 atoms, 6×6×6 k-mesh, 6×6×6 k-mesh for the density and further k-points of its own for the field's response): 13 s on 4 vCPUs (Intel Xeon).", "pydefect, finite-size charge corrections, 8 runs: 2 to 3 s each on 4 vCPUs, summing to 19 s.", "Its runs, timed or not, include those on the perfect crystal, and the semilocal search for the defect's structures."]}}